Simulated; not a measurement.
{"series": "Cl adatoms on faces of Mo", "what_changes": "the face", "about": "These values are gathered from the members' own records, and the series may have further members that aren't given here. A pair of members is compared in the methods that have both. The methods disagree on it if two put it in opposite orders, each by more than any stated margin, and it's otherwise too close to tell if one is within that margin. Signs are counted likewise. A percentage is null where the mean size is within the margin. Agreement between methods doesn't show that they're right.", "quantities": [{"quantity": "barrier for hopping, in the easiest direction, in eV"}, {"quantity": "barrier for hopping, in any other direction, in eV"}, {"quantity": "adsorption energy, in eV", "methods_and_checks": ["Plane-wave PAW in the DFT code. Sites and paths were searched on a learned potential that was corrected to each member's first method, and were converged in every semilocal one, while any hybrid's values are single points. An adsorption energy is from the clean slab and the free atom, and is negative where the atom binds. Against 26 measured adsorption energies of metal atoms, nearly all on metals, r²SCAN+rVV10's median error is 26% (0.53 eV; always guessing the measured median gives 15%), and it binds too strongly in 21. That misses our mark of 10%."], "members": [{"member": "Mo(100)", "note": "Its own record lists a doubt.", "PBEsol": -4.871, "r²SCAN+rVV10": -4.829}, {"member": "Mo(110)", "r²SCAN+rVV10": -4.565, "PBEsol": -4.629}, {"member": "Mo(211)", "note": "Its own record lists a doubt.", "r²SCAN+rVV10": -4.871, "PBEsol": -4.86}], "agreement": {"margin": 0.02, "all methods": {"on_each_member's_sign": {"agree": 3, "disagree": 0}, "on_each_pair's_order": {"agree": 2, "disagree": 0, "too_close_to_tell": 1}}, "r²SCAN+rVV10 against PBEsol": {"on_each_member's_sign": {"agree": 3, "disagree": 0}, "on_each_pair's_order": {"agree": 2, "disagree": 0, "too_close_to_tell": 1}, "mean_difference": 0.0317, "mean_absolute_difference_as_percent_of_the_mean_size": 0.8, "mean_absolute_difference_in_changes_between_members_as_percent_of_their_mean_size": 31.0}}}]}